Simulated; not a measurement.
{"formula": "BaRh2Sn2", "space_group": "I4/mmm", "property": "electron–phonon coupling and superconductivity", "method": {"name": "Harmonic phonons and their coupling to the electrons by linear response in PBEsol, with spin–orbit coupling, and then the isotropic Eliashberg equations, with an assumed μ* of 0.13, the conventional value (arXiv:cond-mat/9604124), which we take at the phonons' root mean square energy", "program": "dft", "known_error": "In our tests on 11 heavy superconductors it gave 0.4 to 3.4 times the measured transition temperatures, and typically 0.8 times."}, "notes": ["The mesh of phonons stands for a supercell 11 Å wide. The electrons' smearing of 0.4 eV, with which the phonons were calculated, can hide a weak charge-density wave. For the sums over the Fermi surface, the phonons and their coupling were interpolated onto a much denser mesh.", "A transition temperature of zero means that none was found down to 0.1 K.", "It's in PBEsol since we don't run r²SCAN's linear response with spin–orbit coupling."], "caution": "Some of these results are doubtful; see the notes after them.", "structure": {"cell": {"a": 4.492, "c": 12.04}, "sites": [["Ba", "2a", 0, 0, 0], ["Rh", "4d", 0, 0.5, 0.25], ["Sn", "4e", 0, 0, 0.3603]], "relaxed_in": "r²SCAN", "starting_structure": "a calculated one from the Open Quantum Materials Database"}, "values": {"electron_phonon_coupling_lambda": 0.29, "lambda_by_the_element_that_moves": {"Ba": 0.08, "Rh": 0.09, "Sn": 0.12}, "three_lowest_branches_share_of_lambda_percent": 51, "most_strongly_coupled_share_of_the_zone_that_gives_half_of_lambda_percent": 40, "superconducting_temperature_K": 0.0, "superconducting_temperature_at_other_mu_star_K": {"0.10": 0, "0.16": 0}, "superconducting_temperature_anisotropic_K": 0.0, "sommerfeld_coefficient_with_phonon_enhancement_mJ_per_K2_per_mol_of_formula_units": 5.8, "states_of_both_spins_at_fermi_level_per_eV_per_atom": 0.38, "plasma_energy_eV": 3.4, "root_mean_square_fermi_speed_1e6_m_per_s": 0.52, "coupling_weighted_logarithmic_mean_phonon_energy_meV": 9.2, "coupling_weighted_root_mean_square_phonon_energy_meV": 12, "lambda_times_mean_square_phonon_energy_meV2": 42, "phonon_energy_below_which_half_of_lambda_lies_meV": 8.3, "highest_phonon_energy_meV": 28}, "ground_state": {"method": "r²SCAN", "program": "dft", "energy_above_hull_meV_per_atom": 0, "magnetic_order": "none"}, "notes_on_the_results": {"notes": ["The values aren't for the structure given, but for the one to which it relaxes again in PBEsol without spin–orbit coupling, where its volume is 3.8% smaller.", "With an eighth of the points on the mesh for the Fermi surface, λ comes out within 1%. The full mesh's density of states is within 3% of the converged one. The phonons' own mesh wasn't refined. The phonons were calculated directly at none of the wavevectors that would double the primitive cell, so an instability there could be missed."]}, "run_times": {"this_property": ["PBEsol single point, 2 runs (5 atoms): 5 s (75 k-points) and 12 s (864 k-points) on 4 vCPUs (Intel Xeon).", "PBEsol relaxation (5 atoms, 288 k-points, 6 steps): 10 s on 4 vCPUs (Intel Xeon).", "PBEsol+SOC DFPT electron–phonon coupling with its ground state, Boltzmann resistivity and Eliashberg equations (5 atoms, 243 k-points, 9-point q-mesh, 4,608-point fine k- and q-mesh): 43 min on 60 vCPUs (Intel Xeon).", "Together these used 43 vCPU-hours."]}}